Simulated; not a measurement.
{"formula": "Ba2Mn2Bi2O", "space_group": "P6_3/mmc", "property": "electric field gradients and quadrupole couplings", "method": {"name": "r²SCAN+rVV10", "program": "dft", "known_error": "In our tests on 74 crystals, none a known magnet or with a U, 83 quadrupole couplings lay typically 10% from the measured ones, but small ones can be far off, and in four salts with nearly degenerate d orbitals Fe's Mössbauer splittings were mostly 1.6 to 3 times too large."}, "notes": ["The gradients are for atoms at rest. Vzz is the tensor's principal value of largest size. A coupling is the size of eQVzz/h, for the isotope's tabulated quadrupole moment Q (Stone, IAEA, INDC(NDS)-0833, 2021, and for Bi arXiv:2503.19488). A site's number counts its element's sites in the structure's order. The gradients are calculated with harder PAW data than usual, which can change the gradients at elements other than Bi by about a tenth.", "Spin–orbit coupling is left out, which can move the gradients at and beside Bi. In our tests it moved some heavy elements' by next to nothing, and Bi's in Bi₂Se₃ by over half.", "The gradients are those of the magnetic state, whose order, uneven filling of the orbitals or slight distortion can give a site a gradient or an asymmetry that the structure's symmetry forbids. Where it makes a site's atoms differ, the largest is given. An NQR line leaves out the hyperfine field of that order, which would split it.", "The remaining notes are on the crystal's structure and ground state.", "Without spin–orbit coupling, the gap in r²SCAN+rVV10 of a compound of Pb, Bi or Po can be far wider than the real one, as it is in PbTe and Bi₂Te₃.", "With spin–orbit coupling a gap in r²SCAN+rVV10 is usually too narrow, so it needn't be nearer the real one than the gap without.", "r²SCAN+rVV10 can choose the wrong magnetic order, or give one to a crystal that really has none."], "caution": "The crystal's structure or ground state is in some doubt; see the notes after the results.", "structure": {"cell": {"a": 4.787, "c": 19.991}, "sites": [["Ba", "2a", 0, 0, 0], ["Ba", "2b", 0, 0, 0.25], ["Mn", "4f", "1/3", "2/3", 0.1522], ["Bi", "4f", "1/3", "2/3", 0.6137], ["O", "2c", "1/3", "2/3", 0.25]], "relaxed_in": "r²SCAN+rVV10", "starting_structure": "a measured one from the Crystallography Open Database"}, "values": {"sites": {"Ba1": {"Vzz_1e21_V_per_m2": -0.88, "asymmetry": 0.24, "isotope": "137Ba", "quadrupole_coupling_size_MHz": 5.02, "highest_NQR_line_MHz": 2.54}, "Ba2": {"Vzz_1e21_V_per_m2": 11.4, "asymmetry": 0.01, "isotope": "137Ba", "quadrupole_coupling_size_MHz": 65.1, "highest_NQR_line_MHz": 32.5}, "Mn": {"Vzz_1e21_V_per_m2": -4.81, "asymmetry": 0.02, "isotope": "55Mn", "quadrupole_coupling_size_MHz": 38.4, "highest_NQR_line_MHz": 11.5}, "Bi": {"Vzz_1e21_V_per_m2": -18.9, "asymmetry": 0.01, "Vzz_axis": "along c", "isotope": "209Bi", "quadrupole_coupling_size_MHz": 193, "highest_NQR_line_MHz": 32.1}, "O": {"Vzz_1e21_V_per_m2": 3.84, "asymmetry": 0.03, "isotope": "17O", "quadrupole_coupling_size_MHz": 2.38, "highest_NQR_line_MHz": 0.713}}}, "ground_state": {"method": "r²SCAN+rVV10", "program": "dft", "energy_above_hull_meV_per_atom": 0, "magnetic_order": "antiferromagnetic"}, "notes_on_the_results": {"notes": ["Among the atoms of Bi, Vzz lies along 2 different directions.", "By Löwdin's projections, Bi's p orbital along the axis of Vzz holds 1.41 electrons, and the two across it 1.37 each on average. These counts move charge from anions to cations, so they compare only between sites with like neighbours, and to about 0.03 electron. In our tests an imbalance of under 0.2 electron followed the gradient poorly.", "The remaining notes are on the crystal's structure and ground state.", "In its magnetic order, a distortion strains the crystal by up to 0.4% and shifts atoms by up to 0.02 Å, which is averaged out in the structure that is given.", "The ground state's band edges weren't searched for again with spin–orbit coupling, so its gap with that may be too wide."]}, "run_times": {"this_property": ["r²SCAN+rVV10 single point with electric field gradients (28 atoms, 48 k-points, spin-polarised, 800 eV cutoff): 2.2 min on 16 vCPUs (AMD EPYC).", "r²SCAN+rVV10 single point (28 atoms, 48 k-points, spin-polarised): 69 s on 16 vCPUs (AMD EPYC).", "Together these used 54 vCPU-minutes."]}}